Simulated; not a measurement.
{"formula": "Sr2RhIrGa4", "space_group": "Amm2", "property": "electric field gradients and quadrupole couplings", "method": {"name": "r²SCAN", "program": "dft", "known_error": "These runs use's own PAW data, which differ from the ground state's."}, "notes": ["The gradients are for atoms at rest. Vzz is the tensor's principal value of largest size. A coupling is the size of eQVzz/h, for the isotope's tabulated quadrupole moment Q (Stone, IAEA, INDC(NDS)-0833, 2021). A site's number counts its element's sites in the structure's order.", "Spin–orbit coupling is left out, which can move the gradients at and beside Ir. In our tests it moved some heavy elements' by next to nothing, and Bi's in Bi₂Se₃ by over half."], "structure": {"cell": {"a": 7.284, "b": 4.17, "c": 11.255}, "sites": [["Sr", "2a", 0, 0, 0], ["Sr", "2b", 0.5, 0, 0.1082], ["Rh", "2a", 0, 0, 0.2694], ["Ir", "2b", 0.5, 0, 0.8368], ["Ga", "4c", 0.1915, 0, 0.7281], ["Ga", "4c", 0.3072, 0, 0.3786]], "relaxed_in": "r²SCAN", "starting_structure": "a calculated one from the Open Quantum Materials Database"}, "values": {"sites": {"Sr1": {"Vzz_1e21_V_per_m2": -6.49, "asymmetry": 0.78, "isotope": "87Sr", "quadrupole_coupling_size_MHz": 47.9, "highest_NQR_line_MHz": 7.58}, "Sr2": {"Vzz_1e21_V_per_m2": -8.32, "asymmetry": 0.63, "isotope": "87Sr", "quadrupole_coupling_size_MHz": 61.3, "highest_NQR_line_MHz": 9.89}, "Rh": {"Vzz_1e21_V_per_m2": 6.6, "asymmetry": 0.02}, "Ir": {"Vzz_1e21_V_per_m2": 18.5, "asymmetry": 0.04, "Vzz_axis": "along c", "isotope": "191Ir", "quadrupole_coupling_size_MHz": 365, "highest_NQR_line_MHz": 183}, "Ga1": {"Vzz_1e21_V_per_m2": 8.86, "asymmetry": 0.13, "isotope": "69Ga", "quadrupole_coupling_size_MHz": 36.7, "highest_NQR_line_MHz": 18.4}, "Ga2": {"Vzz_1e21_V_per_m2": 9.27, "asymmetry": 0.19, "isotope": "69Ga", "quadrupole_coupling_size_MHz": 38.3, "highest_NQR_line_MHz": 19.3}}}, "ground_state": {"method": "r²SCAN", "program": "dft", "energy_above_hull_meV_per_atom": 44, "magnetic_order": "none"}, "notes_on_the_results": {"notes": ["By Löwdin's projections in the DFT code, Ir's d orbitals hold 8.16 electrons, and dxy + dx²−y² − (dxz + dyz)/2 − dz² is −0.12, with z along the axis of Vzz. These counts move charge from anions to cations, so they compare only between sites with like neighbours, and to about 0.03 electron. A positive imbalance makes Vzz more positive, but uneven p orbitals, which aren't counted, often outweigh it.", "The gradient at Ir is less sure than the known error says.", "At Sr1, Sr2, Rh, Ga1 and Ga2, a coarser mesh of k-points may change the gradient by up to a quarter, or by 0.04 × 10²¹ V/m² where it is small."]}, "run_times": {"this_property": ["r²SCAN single point with electric field gradients (8 atoms, 2,400 k-points): 4.5 min on 4 vCPUs (Intel Xeon).", "r²SCAN single point with electric field gradients on a coarser k-mesh as a check (8 atoms, 1,080 k-points): 67 s on 4 vCPUs (Intel Xeon).", "r²SCAN single point (8 atoms, 540 k-points): 59 s on 4 vCPUs (AMD EPYC).", "Together these used 27 vCPU-minutes."]}}